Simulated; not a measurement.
{"formula": "Sc2Pd2GaAl3", "space_group": "Cm", "property": "plasma frequency and Fermi velocity", "method": {"name": "r²SCAN", "program": "The DFT code and BoltzTraP2 26.3.1", "known_error": "In our tests on 28 metals, its plasma frequencies missed the measured ones by 13% in the median and were mostly too high, most of all in the magnets Fe and FeSn, at 1.7 and 2.6 times the measured."}, "notes": ["BoltzTraP2 interpolated the bands from 1101 irreducible k-points. The sums over the Fermi surface are at 300 K, without spin–orbit coupling. The plasma frequency is Drude's, unscreened. All electrons are taken to have one mean free path λ, which isn't calculated. Correlations that make electrons heavier are left out."], "structure": {"cell": {"a": 9.766, "b": 4.205, "c": 6.666, "beta": 90.34}, "sites": [["Sc", "2a", 0, 0, 0], ["Sc", "2a", 0.1509, 0, 0.5054], ["Pd", "2a", 0.2805, 0, 0.0022], ["Pd", "2a", 0.8682, 0, 0.5054], ["Ga", "2a", 0.447, 0, 0.7067], ["Al", "2a", 0.4373, 0, 0.3071], ["Al", "2a", 0.7133, 0, 0.2047], ["Al", "2a", 0.7121, 0, 0.8051]], "relaxed_in": "r²SCAN", "starting_structure": "a calculated one from the Open Quantum Materials Database"}, "values": {"plasma_frequency_eV": 3.89, "rms_fermi_velocity_1e5_m_per_s": 4.88, "resistivity_times_mean_free_path_1e-16_ohm_m2": 17.2, "lowest_plasma_frequency_eV": 3.04, "highest_plasma_frequency_eV": 4.58, "resistivity_times_mean_free_path_along_best_axis_1e-16_ohm_m2": 12.6, "resistivity_times_mean_free_path_along_worst_axis_1e-16_ohm_m2": 25.7}, "ground_state": {"method": "r²SCAN", "program": "dft", "energy_above_hull_meV_per_atom": 18, "magnetic_order": "none"}, "notes_on_the_results": {"notes": ["The plasma frequency is 4.58 eV along b, 3.91 at 2° from a and 3.04 at 2° from the normal to the ab plane, with a root mean square of 3.89. On their own k-mesh, these sums have 0.42 states per eV and atom at the Fermi level.", "The resistivity times λ is 12.6 × 10⁻¹⁶ Ω m² along b, 17.7 at 3° from a and 25.7 at 3° from the normal to the ab plane, with a harmonic mean of 17.2."]}, "run_times": {"this_property": ["r²SCAN single point with band energies, 5 runs (8 atoms, 320 k-points): from 11 s (bands at 164 k-points) to 26 s (bands at 1,101 k-points) on 16 vCPUs (AMD EPYC), summing to 93 s.", "BoltzTraP2, band interpolation and Boltzmann transport, 3 runs (8 atoms, 6 bands): from 5 s (164 irreducible k-points) to 9 s (1,101 irreducible k-points) on 4 vCPUs (AMD EPYC), summing to 19 s.", "Together these used 26 vCPU-minutes."]}}